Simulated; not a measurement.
{"material": "amorphous SiO₂/largely crystalline HfO₂ with an oxide layer of 50% Pa and 50% Ta, at 3.6×10¹⁴ cations/cm²", "family": "thinner and thicker dipole layers between amorphous silica and largely crystalline hafnia", "design": {"dopant": "Ta", "codopant": "Pa", "share": 50, "cations": 4}, "added_cations_1e14_per_cm2": {"Pa": 1.81, "Ta": 1.81}, "method": "Learned potentials made this structure. NEP89 quenched the two films, and PET-MAD relaxed them, and then, with every mass set to 25 u, melted the middle of the stack at 5000 K, held it at 3200 K for 4.5 ps, cooled it to 1400 K in 9 ps and then to 100 K, and relaxed it. r²SCAN at 500 eV (PAW, Γ point, dipole correction) then relaxed it for up to 12 steps, towards 0.12 eV/Å. Atoms tagged 0 stayed where the potentials put them, and those tagged 2 moved as one body. The undoped stacks' and crystalline oxides' values were calculated beforehand in the DFT code, with the same PAW files. A threshold shift is the vacuum step of a blank, which is the same stack with a layer of HfO₂, less this stack's. The blank's layer has as many cations as this one. What HSE06 adds to the blank is taken from a blank with eight. No cell was tested for whether bonds still join the silica to the hafnia.", "check_against_measurements": "At this dose the method failed its check. With La, Al and Y, mean shifts from the blank were 0.165 V off, where predicting no shift gives 0.166, though the three came out in the measured order. From the stack with no layer, which wasn't the check's zero, they were 0.05 V off. The measured values were interpolated or scaled from other doses, and the other elements and quantities are unchecked at this one. No measured shift was compared for Pa. Measured with Ta alone, in other stacks: about +0.1 V from a cap of unknown dose (Sato et al., VLSI Symposium 2008).", "limits": "There is no silicon channel, gate metal or fixed charge, and the layer was put at the interface by hand. The potentials have no explicit long-range electrostatics. PET-MAD's energies favour large dipoles more than r²SCAN's do, so it probably exaggerates differences between layers. The slab's free faces can set its gap. The melt's height is fixed by an assumed volume for each oxide, which the added thickness mostly repeats.", "note": "This is one small glass. Its step scatters from glass to glass by 0.6 to 1.2 V, depending on the layer, so only the mean of many is a prediction. A state's shares are as the DFT code divides it among the atoms, and another division would give other shares.", "zero_of_the_shifts": "The blank only adds HfO₂ to HfO₂, which should shift nothing, yet its vacuum step lies 0.21 ± 0.05 V from that of the stack with no layer, for an unknown cause. So the zero of these shifts is unsure by about that much, and those from the blank were mostly more negative than the measured ones.", "threshold_shift_of_all_cells_V": {"mean": -0.216, "standard_error": 0.064, "cells": 125, "mean_from_the_stack_with_no_layer": -0.003}, "r2SCAN": {"vacuum_step_hafnia_less_silica_eV": -1.104, "slab_gap_eV": 2.949, "highest_filled_state_shares": {"O": 0.96, "Si": 0.0, "Hf": 0.04, "Pa": 0.0, "Ta": 0.0}, "lowest_empty_state_shares": {"O": 0.1, "Si": 0.0, "Hf": 0.01, "Pa": 0.88, "Ta": 0.01}, "threshold_shift_V": -0.298, "largest_force_left_eV_per_angstrom": 0.614, "dopants": {"Pa": {"effective_coordination_number": 4.67, "oxygen_bond_angstrom": 2.12, "share_of_its_oxygens_on_Si": 0.25, "share_of_its_oxygens_on_Hf": 0.75}, "Ta": {"effective_coordination_number": 4.33, "oxygen_bond_angstrom": 1.884, "share_of_its_oxygens_on_Si": 0.22, "share_of_its_oxygens_on_Hf": 0.78}}, "Si_O_Si_bridges": 41, "oxygens_on_one_Si": 14, "O_O_bonds": 0}, "structure_from_the_learned_potentials": {"cell_angstrom": [10.5, 10.5, 28.0], "elements": "O O O Si O Si Si Si Si O O O Si O O Si O O Si O Si O O Si O Si O Si O Si O O O O O Si O O Si O Si O O O O O O Si O O O O O O O Si O Si Si Si Si O Si O O O O O Si O O O O Hf O Hf Hf O O O O O O O O O Hf Hf O O O Hf O Hf O O O O Hf O Hf O O O Hf O Hf Hf O O O O Hf Hf Hf O Hf Hf O Hf O O O Hf Hf Hf O O O Hf O Hf O O O O O O O O Hf O O O Pa O O O Ta Ta O Pa O O O O O O", "tags": "10100111100101111100001100001000111111010101001000010001111010110101010022122122122221112121112222212211211121221221111211112212122111212111122211111111111111", "positions_angstrom": [[2.76, 5.279, 10.224], [8.64, 5.703, 7.502], [1.912, 9.679, 9.044], [5.654, 4.928, 6.692], [6.681, 10.021, 8.801], [5.42, 0.461, 8.73], [1.549, 3.201, 13.425], [3.147, 5.513, 11.78], [1.563, 4.81, 9.238], [6.353, 4.644, 8.138], [8.553, 8.902, 7.384], [2.392, 10.327, 12.11], [1.719, 0.686, 8.483], [7.632, 0.806, 11.619], [9.583, 6.432, 11.121], [8.863, 10.273, 11.346], [4.316, 9.825, 8.353], [1.017, 2.228, 12.285], [2.967, 1.622, 5.914], [2.766, 3.223, 5.603], [8.082, 9.222, 8.881], [2.188, 3.916, 7.972], [7.89, 7.802, 9.621], [1.262, 0.837, 11.497], [8.873, 7.211, 5.355], [7.969, 4.474, 8.349], [9.904, 9.843, 5.343], [2.728, 4.519, 6.556], [8.083, 2.677, 14.656], [0.227, 0.651, 5.884], [0.451, 7.987, 6.724], [4.494, 1.259, 5.42], [2.372, 4.4, 12.677], [9.1, 10.13, 9.74], [8.306, 4.451, 9.889], [3.222, 8.754, 8.93], [1.449, 1.392, 9.94], [7.047, 6.593, 11.741], [8.563, 2.838, 5.961], [10.327, 0.124, 11.919], [8.208, 5.837, 5.931], [5.317, 1.249, 10.151], [2.876, 1.287, 7.508], [9.125, 4.161, 12.275], [8.455, 3.114, 7.574], [5.592, 3.574, 5.827], [0.406, 4.075, 14.222], [9.53, 8.482, 6.17], [0.432, 0.506, 7.499], [6.58, 5.996, 5.884], [1.726, 0.815, 5.222], [3.692, 8.219, 10.376], [4.114, 5.325, 6.818], [0.811, 6.047, 8.51], [7.326, 1.817, 5.545], [8.27, 7.414, 11.142], [5.074, 7.462, 13.28], [5.578, 9.793, 15.415], [5.864, 6.168, 12.753], [1.43, 6.865, 7.258], [5.976, 0.844, 11.598], [1.761, 5.754, 6.107], [9.538, 4.82, 10.864], [5.469, 9.845, 11.871], [8.563, 4.352, 5.275], [6.714, 5.123, 13.746], [5.712, 1.647, 7.659], [4.738, 5.295, 11.95], [5.797, 2.002, 6.088], [0.392, 4.213, 10.203], [2.737, 7.598, 7.889], [9.898, 2.016, 5.58], [8.189, 3.056, 20.965], [9.662, 10.055, 22.35], [4.302, 8.488, 18.985], [9.664, 3.056, 22.35], [1.825, 8.305, 21.246], [6.819, 8.293, 18.987], [0.458, 4.804, 22.717], [2.938, 6.555, 20.962], [4.174, 2.429, 16.424], [5.659, 6.557, 20.768], [8.517, 1.307, 22.778], [3.266, 4.806, 22.776], [8.187, 6.559, 20.966], [4.753, 9.634, 16.846], [5.694, 3.002, 18.617], [2.917, 8.528, 17.48], [0.458, 8.306, 22.72], [8.834, 5.278, 15.598], [5.658, 10.056, 20.769], [5.757, 10.097, 18.691], [2.99, 5.127, 15.218], [0.29, 6.436, 18.634], [0.412, 3.055, 20.762], [5.706, 1.305, 22.725], [2.94, 3.056, 20.961], [8.518, 8.308, 22.778], [4.412, 3.054, 22.352], [2.089, 8.208, 15.497], [7.076, 1.307, 21.254], [3.265, 1.306, 22.775], [1.626, 4.826, 19.076], [9.526, 1.943, 17.602], [7.077, 4.806, 21.252], [0.064, 7.63, 13.964], [5.297, 6.612, 18.67], [8.097, 1.428, 16.341], [0.409, 10.054, 20.763], [6.774, 4.828, 19.147], [0.41, 6.556, 20.763], [8.519, 4.808, 22.777], [7.816, 8.276, 17.021], [7.074, 8.307, 21.255], [1.827, 4.804, 21.246], [1.699, 3.056, 17.125], [8.008, 5.059, 17.47], [2.791, 4.861, 17.206], [1.095, 6.002, 16.813], [4.409, 10.055, 22.353], [2.103, 10.465, 16.737], [5.406, 1.884, 12.723], [7.066, 3.191, 17.122], [3.868, 8.803, 12.269], [1.826, 1.306, 21.246], [9.663, 6.556, 22.349], [4.318, 1.247, 18.682], [5.707, 4.805, 22.722], [6.189, 0.834, 15.391], [4.41, 6.554, 22.352], [5.662, 3.055, 20.768], [4.458, 1.656, 14.422], [6.579, 6.513, 17.108], [7.453, 10.227, 17.388], [3.265, 8.306, 22.774], [3.719, 6.707, 17.322], [0.458, 1.306, 22.717], [6.78, 1.349, 19.193], [9.596, 4.594, 18.616], [9.718, 8.703, 16.374], [0.282, 2.98, 18.656], [2.937, 10.056, 20.962], [8.186, 10.057, 20.966], [5.706, 8.306, 22.727], [0.394, 9.555, 15.007], [1.523, 8.077, 18.847], [4.324, 10.106, 14.343], [9.518, 0.498, 15.112], [2.821, 1.506, 17.504], [8.425, 4.32, 14.042], [8.966, 6.892, 18.015], [1.43, 6.212, 14.498], [1.707, 1.484, 19.094], [2.57, 2.264, 14.277], [6.71, 8.673, 15.333], [4.367, 4.568, 18.46], [8.534, 8.793, 11.959], [2.592, 6.884, 12.518]]}, "structure_after_r2SCAN": {"cell_angstrom": [10.5, 10.5, 28.0], "elements": "O O O Si O Si Si Si Si O O O Si O O Si O O Si O Si O O Si O Si O Si O Si O O O O O Si O O Si O Si O O O O O O Si O O O O O O O Si O Si Si Si Si O Si O O O O O Si O O O O Hf O Hf Hf O O O O O O O O O Hf Hf O O O Hf O Hf O O O O Hf O Hf O O O Hf O Hf Hf O O O O Hf Hf Hf O Hf Hf O Hf O O O Hf Hf Hf O O O Hf O Hf O O O O O O O O Hf O O O Pa O O O Ta Ta O Pa O O O O O O", "tags": "10100111100101111100001100001000111111010101001000010001111010110101010022122122122221112121112222212211211121221221111211112212122111212111122211111111111111", "positions_angstrom": [[2.845, 5.331, 10.087], [8.64, 5.703, 7.502], [1.934, 9.687, 9.051], [5.654, 4.928, 6.692], [6.681, 10.021, 8.801], [5.412, 0.447, 8.691], [2.034, 3.25, 13.376], [3.38, 5.544, 11.59], [1.592, 4.82, 9.219], [6.353, 4.644, 8.138], [8.553, 8.902, 7.384], [2.397, 10.266, 12.123], [1.719, 0.686, 8.483], [7.701, 0.836, 11.49], [9.709, 6.48, 11.028], [8.965, 10.344, 11.267], [4.325, 9.815, 8.268], [1.344, 2.237, 12.352], [2.967, 1.622, 5.914], [2.766, 3.223, 5.603], [8.082, 9.222, 8.881], [2.188, 3.916, 7.972], [7.856, 7.849, 9.729], [1.374, 0.887, 11.488], [8.873, 7.211, 5.355], [7.969, 4.474, 8.349], [9.904, 9.843, 5.343], [2.728, 4.519, 6.556], [8.047, 2.648, 14.467], [0.227, 0.651, 5.884], [0.451, 7.987, 6.724], [4.494, 1.259, 5.42], [2.98, 4.249, 12.5], [9.164, 10.123, 9.672], [8.366, 4.477, 9.888], [3.244, 8.764, 8.894], [1.527, 1.424, 9.932], [7.392, 6.654, 12.114], [8.563, 2.838, 5.961], [10.377, 0.325, 11.857], [8.208, 5.837, 5.931], [5.288, 1.249, 10.103], [2.876, 1.287, 7.508], [9.221, 4.256, 12.305], [8.455, 3.114, 7.574], [5.592, 3.574, 5.827], [0.989, 4.223, 14.123], [9.53, 8.482, 6.17], [0.432, 0.506, 7.499], [6.58, 5.996, 5.884], [1.726, 0.815, 5.222], [3.765, 8.276, 10.337], [4.114, 5.325, 6.818], [0.811, 6.047, 8.51], [7.326, 1.817, 5.545], [8.432, 7.484, 11.204], [5.13, 7.549, 13.306], [5.839, 9.848, 15.258], [5.919, 6.281, 12.743], [1.43, 6.865, 7.258], [6.056, 0.845, 11.488], [1.761, 5.754, 6.107], [9.61, 4.863, 10.852], [5.551, 9.855, 11.79], [8.563, 4.352, 5.275], [6.375, 5.032, 13.773], [5.712, 1.647, 7.659], [5.008, 5.609, 11.548], [5.797, 2.002, 6.088], [0.472, 4.224, 10.246], [2.737, 7.598, 7.889], [9.898, 2.016, 5.58], [8.446, 3.096, 20.77], [9.92, 10.095, 22.155], [4.555, 8.529, 18.838], [9.921, 3.095, 22.155], [2.082, 8.345, 21.052], [7.105, 8.326, 18.801], [0.715, 4.843, 22.522], [3.195, 6.595, 20.767], [4.425, 2.864, 16.569], [5.916, 6.597, 20.573], [8.774, 1.347, 22.583], [3.523, 4.845, 22.581], [8.444, 6.598, 20.771], [5.096, 9.466, 16.663], [5.893, 3.056, 18.366], [3.21, 8.541, 17.301], [0.715, 8.346, 22.525], [8.902, 5.216, 15.3], [5.915, 10.096, 20.574], [6.026, 10.122, 18.509], [3.377, 5.247, 15.061], [0.6, 6.465, 18.42], [0.669, 3.095, 20.567], [5.963, 1.345, 22.53], [3.197, 3.096, 20.766], [8.775, 8.348, 22.584], [4.669, 3.094, 22.157], [2.374, 8.252, 15.296], [7.332, 1.347, 21.059], [3.522, 1.346, 22.58], [1.9, 4.85, 18.888], [9.738, 2.032, 17.511], [7.334, 4.846, 21.057], [0.354, 7.794, 13.832], [5.564, 6.672, 18.493], [8.368, 1.466, 16.246], [0.666, 10.094, 20.568], [7.057, 4.877, 18.943], [0.667, 6.596, 20.568], [8.776, 4.848, 22.582], [8.095, 8.334, 16.815], [7.33, 8.347, 21.06], [2.084, 4.844, 21.052], [1.893, 3.109, 16.938], [8.257, 5.121, 17.311], [3.191, 4.808, 17.015], [1.411, 5.994, 16.616], [4.666, 10.095, 22.158], [2.415, 10.509, 16.529], [5.61, 1.956, 12.604], [7.319, 3.262, 16.934], [3.937, 8.84, 12.222], [2.083, 1.346, 21.051], [9.92, 6.596, 22.154], [4.55, 1.182, 18.402], [5.964, 4.845, 22.527], [6.343, 0.926, 15.511], [4.667, 6.594, 22.157], [5.918, 3.095, 20.573], [4.882, 1.846, 14.388], [6.853, 6.581, 16.906], [7.781, 10.258, 17.262], [3.522, 8.345, 22.579], [3.986, 6.73, 17.162], [0.714, 1.346, 22.522], [6.99, 1.418, 18.976], [9.856, 4.677, 18.439], [9.985, 8.831, 16.168], [0.532, 3.084, 18.491], [3.194, 10.096, 20.767], [8.443, 10.096, 20.77], [5.962, 8.345, 22.532], [0.642, 9.644, 14.775], [1.792, 8.113, 18.652], [4.622, 10.301, 14.219], [9.827, 0.655, 15.018], [3.006, 1.564, 17.351], [8.15, 4.339, 13.868], [9.292, 6.932, 17.715], [1.736, 6.274, 14.414], [1.942, 1.513, 18.899], [2.966, 2.283, 14.321], [7.072, 8.852, 15.072], [4.643, 4.716, 18.441], [8.747, 8.882, 11.957], [2.743, 6.849, 12.378]]}, "run_times": ["melt and quench of 2 cells with the learned potential PET-MAD, 64 runs (158 atoms): 1,996 to 6,061 s each on 4 vCPUs (AMD EPYC, Intel Xeon).", "r²SCAN relaxation, 128 runs (158 atoms): 222 to 3,724 s each on 16 vCPUs (AMD EPYC, Intel Xeon).", "HSE06 single point, 4 runs (158 atoms): 370 to 707 s each on 16 vCPUs (AMD EPYC, Intel Xeon)."]}